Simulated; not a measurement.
{"series": "Quadrupole couplings: pairs of H in oxygen vacancies in amorphous In–Ga oxide (In:Ga = 1:1)", "what_changes": "the site", "about": "These values are gathered from the members' own records, and the series may have further members that aren't given here. A pair of members is compared in the methods that have both. The methods disagree on it if two put it in opposite orders, each by more than any stated margin, and it's otherwise too close to tell if one is within that margin. Signs are counted likewise. A percentage is null where the mean size is within the margin. Agreement between methods doesn't show that they're right.", "quantities": [{"quantity": "the size of ⁷¹Ga's C_Q at the nearest metal to an H on metal at charge 0, in MHz", "methods_and_checks": ["Plane-wave PAW DFT in VASP 6.6.1, with the potentials In_d, Ga_d_GW, Zn, O and H, at 450 eV, in a periodic amorphous cell of about 72 metal atoms, made self-consistent at the one k-point (¼, ¼, ¼). Each run begins with a rough one in PBEsol, which in a charged cell gives a BRMIX warning, as it starts from neutral atoms. Every run is a single point at a structure that r²SCAN relaxed in our DFT code, in a cell that a learned potential had quenched. A defect's structure is a minimum from a search about one site. It needn't be the lowest there, nor its charge the stable one. The cell has one defect for about 100 O, and a uniform background cancels any charge. Its O are matched to the perfect film's by the least movement, which also names any vacant site, and a distance from the defect is from the nearest of that site and its H. r²SCAN and LAK are meta-GGAs, and HSE06 is a screened hybrid. A quadrupole coupling, as NMR sees it, is C_Q = eQV_zz/h, where V_zz is the largest principal value in size of the electric field gradient at the nucleus, with the atoms at rest and no spin. η is that tensor's asymmetry, from 0 to 1, and near 1 the sign of C_Q means little. Q is 2.85783 for ²H, −25.58 for ¹⁷O, 772 for ¹¹⁵In, 107 for ⁷¹Ga and 122 for ⁶⁷Zn, in mb (Pyykkö, Mol. Phys. 116, 1328, 2018), the last good to 8%. The cores are frozen, so their polarisation is left out. The atoms described are any H, any hydroxyl's O, the nearest metal to any H on metal and, where electrons are trapped, the nearby metal or pair of metals whose spheres gain most s electrons in r²SCAN. Beside an H, those must also match the metals that hold the electrons in our DFT code. If that leaves no O or no metal, the most changed one is added, which is that within 4 Å whose 1s level the defect moves most, up or down. In, Ga and Zn count as bonded to O within 2.65, 2.35 and 2.5 Å, and to H within 2.45, 2.2 and 2.25, and H to O within 1.3. Against PySCF's r²SCAN with all electrons in 11 small molecules, the gradients at In, Ga and Zn were on average 10 to 12% too small with the usual potentials, and 2 to 4% with semicore ones, which free the next s and p shells. With either they were about 4% too small at O, and 3% too large at H. In four cells of amorphous InGaZnO₄, semicore potentials raised In's by 10%, Ga's by 9% and Zn's by 4%. No value here is corrected for that. In five defects' cells with the usual potentials, a cutoff of 600 eV or four k-points moved an element's in r²SCAN by under 1% on average. No larger cell was tried, and no second code has repeated a film. Against seven measured couplings of Zn, Ga and O in crystalline oxides and hydroxides, r²SCAN's median miss was 20%, which misses our bar of 15%, LAK's 20% and HSE06's 18%. r²SCAN's were 20 to 26% too small at three Ga, 43% at the one Zn, and up to 17% too large at three O. With semicore potentials, which we tried afterwards, its median miss was 18%. We found none at In or H, or in a film."], "members": [{"member": "cell 1, site 140, Ga 47 (3 O and 1 H)", "note": "Its form leaves a lasting rearrangement of the film.", "r²SCAN": 17.9, "LAK": 18.0, "HSE06": 18.1}, {"member": "cell 1, site 140, Ga 65 (4 O and 1 H)", "note": "Its form leaves a lasting rearrangement of the film.", "r²SCAN": 23.4, "LAK": 23.5, "HSE06": 23.8}, {"member": "cell 2, site 133, Ga 50 (3 O and 1 H)", "r²SCAN": 19.4, "LAK": 19.7, "HSE06": 20.5}, {"member": "cell 3, site 111, Ga 54 (3 O and 1 H)", "r²SCAN": 16.1, "LAK": 16.2, "HSE06": 16.9}, {"member": "cell 3, site 111, Ga 66 (3 O and 1 H)", "r²SCAN": 31.2, "LAK": 31.1, "HSE06": 31.9}, {"member": "cell 4, site 131, Ga 51 (3 O and 1 H)", "r²SCAN": 12.5, "LAK": 12.3, "HSE06": 12.7}, {"member": "cell 5, site 122, Ga 66 (4 O and 1 H)", "r²SCAN": 23.1, "LAK": 23.5, "HSE06": 23.6}, {"member": "cell 7, site 116, Ga 60 (3 O and 1 H)", "note": "Its form leaves a lasting rearrangement of the film.", "r²SCAN": 15.1, "LAK": 15.2, "HSE06": 16.0}, {"member": "cell 8, site 73, Ga 62 (4 O and 1 H)", "r²SCAN": 18.6, "LAK": 18.8, "HSE06": 18.7}], "agreement": {"margin": 0.2, "all methods": {"on_each_member's_sign": {"agree": 9, "disagree": 0}, "on_each_pair's_order": {"agree": 35, "disagree": 0, "too_close_to_tell": 1}}, "LAK against r²SCAN": {"on_each_member's_sign": {"agree": 9, "disagree": 0}, "on_each_pair's_order": {"agree": 35, "disagree": 0, "too_close_to_tell": 1}, "mean_difference": 0.111, "mean_absolute_difference_as_percent_of_the_mean_size": 0.9, "mean_absolute_difference_in_changes_between_members_as_percent_of_their_mean_size": 3.3}, "HSE06 against r²SCAN": {"on_each_member's_sign": {"agree": 9, "disagree": 0}, "on_each_pair's_order": {"agree": 35, "disagree": 0, "too_close_to_tell": 1}, "mean_difference": 0.544, "mean_absolute_difference_as_percent_of_the_mean_size": 2.8, "mean_absolute_difference_in_changes_between_members_as_percent_of_their_mean_size": 6.6}}}, {"quantity": "the size of ⁷¹Ga's C_Q at the nearest metal to an H on metal at charge +2, in MHz", "methods_and_checks": ["Plane-wave PAW DFT in VASP 6.6.1, with the potentials In_d, Ga_d_GW, Zn, O and H, at 450 eV, in a periodic amorphous cell of about 72 metal atoms, made self-consistent at the one k-point (¼, ¼, ¼). Each run begins with a rough one in PBEsol, which in a charged cell gives a BRMIX warning, as it starts from neutral atoms. Every run is a single point at a structure that r²SCAN relaxed in our DFT code, in a cell that a learned potential had quenched. A defect's structure is a minimum from a search about one site. It needn't be the lowest there, nor its charge the stable one. The cell has one defect for about 100 O, and a uniform background cancels any charge. Its O are matched to the perfect film's by the least movement, which also names any vacant site, and a distance from the defect is from the nearest of that site and its H. r²SCAN and LAK are meta-GGAs, and HSE06 is a screened hybrid. A quadrupole coupling, as NMR sees it, is C_Q = eQV_zz/h, where V_zz is the largest principal value in size of the electric field gradient at the nucleus, with the atoms at rest and no spin. η is that tensor's asymmetry, from 0 to 1, and near 1 the sign of C_Q means little. Q is 2.85783 for ²H, −25.58 for ¹⁷O, 772 for ¹¹⁵In, 107 for ⁷¹Ga and 122 for ⁶⁷Zn, in mb (Pyykkö, Mol. Phys. 116, 1328, 2018), the last good to 8%. The cores are frozen, so their polarisation is left out. The atoms described are any H, any hydroxyl's O, the nearest metal to any H on metal and, where electrons are trapped, the nearby metal or pair of metals whose spheres gain most s electrons in r²SCAN. Beside an H, those must also match the metals that hold the electrons in our DFT code. If that leaves no O or no metal, the most changed one is added, which is that within 4 Å whose 1s level the defect moves most, up or down. In, Ga and Zn count as bonded to O within 2.65, 2.35 and 2.5 Å, and to H within 2.45, 2.2 and 2.25, and H to O within 1.3. Against PySCF's r²SCAN with all electrons in 11 small molecules, the gradients at In, Ga and Zn were on average 10 to 12% too small with the usual potentials, and 2 to 4% with semicore ones, which free the next s and p shells. With either they were about 4% too small at O, and 3% too large at H. In four cells of amorphous InGaZnO₄, semicore potentials raised In's by 10%, Ga's by 9% and Zn's by 4%. No value here is corrected for that. In five defects' cells with the usual potentials, a cutoff of 600 eV or four k-points moved an element's in r²SCAN by under 1% on average. No larger cell was tried, and no second code has repeated a film. Against seven measured couplings of Zn, Ga and O in crystalline oxides and hydroxides, r²SCAN's median miss was 20%, which misses our bar of 15%, LAK's 20% and HSE06's 18%. r²SCAN's were 20 to 26% too small at three Ga, 43% at the one Zn, and up to 17% too large at three O. With semicore potentials, which we tried afterwards, its median miss was 18%. We found none at In or H, or in a film."], "members": [{"member": "cell 1, site 140, Ga 47 (3 O and 1 H)", "r²SCAN": 14.0, "LAK": 14.0, "HSE06": 14.2}, {"member": "cell 2, site 133, Ga 50 (3 O and 1 H)", "note": "Its form relaxes to another structure in HSE06.", "r²SCAN": 24.2, "LAK": 24.3, "HSE06": 25.5}, {"member": "cell 3, site 111, Ga 54 (3 O and 1 H)", "r²SCAN": 24.4, "LAK": 24.4, "HSE06": 25.6}, {"member": "cell 4, site 131, Ga 51 (3 O and 1 H)", "r²SCAN": 15.5, "LAK": 15.6, "HSE06": 16.5}, {"member": "cell 5, site 122, Ga 66 (4 O and 1 H)", "r²SCAN": 25.9, "LAK": 26.2, "HSE06": 26.6}, {"member": "cell 7, site 116, Ga 60 (4 O and 1 H)", "r²SCAN": 9.6, "LAK": 9.6, "HSE06": 10.0}, {"member": "cell 8, site 73, Ga 62 (3 O and 1 H)", "r²SCAN": 17.9, "LAK": 17.7, "HSE06": 18.3}], "agreement": {"margin": 0.2, "all methods": {"on_each_member's_sign": {"agree": 7, "disagree": 0}, "on_each_pair's_order": {"agree": 20, "disagree": 0, "too_close_to_tell": 1}}, "LAK against r²SCAN": {"on_each_member's_sign": {"agree": 7, "disagree": 0}, "on_each_pair's_order": {"agree": 20, "disagree": 0, "too_close_to_tell": 1}, "mean_difference": 0.0429, "mean_absolute_difference_as_percent_of_the_mean_size": 0.5, "mean_absolute_difference_in_changes_between_members_as_percent_of_their_mean_size": 2.3}, "HSE06 against r²SCAN": {"on_each_member's_sign": {"agree": 7, "disagree": 0}, "on_each_pair's_order": {"agree": 20, "disagree": 0, "too_close_to_tell": 1}, "mean_difference": 0.743, "mean_absolute_difference_as_percent_of_the_mean_size": 4.0, "mean_absolute_difference_in_changes_between_members_as_percent_of_their_mean_size": 7.0}}}, {"quantity": "the size of ²H's C_Q at an H on metal at charge 0, in MHz", "methods_and_checks": ["Plane-wave PAW DFT in VASP 6.6.1, with the potentials In_d, Ga_d_GW, Zn, O and H, at 450 eV, in a periodic amorphous cell of about 72 metal atoms, made self-consistent at the one k-point (¼, ¼, ¼). Each run begins with a rough one in PBEsol, which in a charged cell gives a BRMIX warning, as it starts from neutral atoms. Every run is a single point at a structure that r²SCAN relaxed in our DFT code, in a cell that a learned potential had quenched. A defect's structure is a minimum from a search about one site. It needn't be the lowest there, nor its charge the stable one. The cell has one defect for about 100 O, and a uniform background cancels any charge. Its O are matched to the perfect film's by the least movement, which also names any vacant site, and a distance from the defect is from the nearest of that site and its H. r²SCAN and LAK are meta-GGAs, and HSE06 is a screened hybrid. A quadrupole coupling, as NMR sees it, is C_Q = eQV_zz/h, where V_zz is the largest principal value in size of the electric field gradient at the nucleus, with the atoms at rest and no spin. η is that tensor's asymmetry, from 0 to 1, and near 1 the sign of C_Q means little. Q is 2.85783 for ²H, −25.58 for ¹⁷O, 772 for ¹¹⁵In, 107 for ⁷¹Ga and 122 for ⁶⁷Zn, in mb (Pyykkö, Mol. Phys. 116, 1328, 2018), the last good to 8%. The cores are frozen, so their polarisation is left out. The atoms described are any H, any hydroxyl's O, the nearest metal to any H on metal and, where electrons are trapped, the nearby metal or pair of metals whose spheres gain most s electrons in r²SCAN. Beside an H, those must also match the metals that hold the electrons in our DFT code. If that leaves no O or no metal, the most changed one is added, which is that within 4 Å whose 1s level the defect moves most, up or down. In, Ga and Zn count as bonded to O within 2.65, 2.35 and 2.5 Å, and to H within 2.45, 2.2 and 2.25, and H to O within 1.3. Against PySCF's r²SCAN with all electrons in 11 small molecules, the gradients at In, Ga and Zn were on average 10 to 12% too small with the usual potentials, and 2 to 4% with semicore ones, which free the next s and p shells. With either they were about 4% too small at O, and 3% too large at H. In four cells of amorphous InGaZnO₄, semicore potentials raised In's by 10%, Ga's by 9% and Zn's by 4%. No value here is corrected for that. In five defects' cells with the usual potentials, a cutoff of 600 eV or four k-points moved an element's in r²SCAN by under 1% on average. No larger cell was tried, and no second code has repeated a film. Against seven measured couplings of Zn, Ga and O in crystalline oxides and hydroxides, r²SCAN's median miss was 20%, which misses our bar of 15%, LAK's 20% and HSE06's 18%. r²SCAN's were 20 to 26% too small at three Ga, 43% at the one Zn, and up to 17% too large at three O. With semicore potentials, which we tried afterwards, its median miss was 18%. We found none at In or H, or in a film."], "members": [{"member": "cell 1, site 140, H 179 (InGa)", "note": "Its form leaves a lasting rearrangement of the film.", "r²SCAN": 0.079, "LAK": 0.082, "HSE06": 0.081}, {"member": "cell 1, site 140, H 180 (Ga)", "note": "Its form leaves a lasting rearrangement of the film.", "r²SCAN": 0.047, "LAK": 0.049, "HSE06": 0.049}, {"member": "cell 2, site 133, H 179 (In2)", "r²SCAN": 0.028, "LAK": 0.029, "HSE06": 0.029}, {"member": "cell 2, site 133, H 180 (Ga2)", "r²SCAN": 0.079, "LAK": 0.082, "HSE06": 0.082}, {"member": "cell 3, site 111, H 179 (Ga)", "r²SCAN": 0.086, "LAK": 0.09, "HSE06": 0.087}, {"member": "cell 3, site 111, H 180 (InGa)", "r²SCAN": 0.081, "LAK": 0.085, "HSE06": 0.084}, {"member": "cell 4, site 131, H 179 (In)", "r²SCAN": 0.05, "LAK": 0.052, "HSE06": 0.051}, {"member": "cell 4, site 131, H 180 (In2Ga)", "r²SCAN": 0.071, "LAK": 0.074, "HSE06": 0.073}, {"member": "cell 5, site 122, H 179 (InGa)", "r²SCAN": 0.061, "LAK": 0.063, "HSE06": 0.064}, {"member": "cell 5, site 122, H 180 (InGa)", "r²SCAN": 0.05, "LAK": 0.052, "HSE06": 0.051}, {"member": "cell 6, site 79, H 179 (In2)", "r²SCAN": 0.047, "LAK": 0.049, "HSE06": 0.049}, {"member": "cell 6, site 79, H 180 (In2)", "r²SCAN": 0.064, "LAK": 0.066, "HSE06": 0.065}, {"member": "cell 7, site 116, H 179 (Ga2)", "note": "Its form leaves a lasting rearrangement of the film.", "r²SCAN": 0.098, "LAK": 0.101, "HSE06": 0.102}, {"member": "cell 7, site 116, H 180 (In2)", "note": "Its form leaves a lasting rearrangement of the film.", "r²SCAN": 0.035, "LAK": 0.037, "HSE06": 0.037}, {"member": "cell 8, site 73, H 179 (InGa)", "r²SCAN": 0.069, "LAK": 0.071, "HSE06": 0.071}, {"member": "cell 8, site 73, H 180 (In)", "r²SCAN": 0.059, "LAK": 0.062, "HSE06": 0.06}], "agreement": {"margin": 0.002, "all methods": {"on_each_member's_sign": {"agree": 16, "disagree": 0}, "on_each_pair's_order": {"agree": 108, "disagree": 0, "too_close_to_tell": 12}}, "LAK against r²SCAN": {"on_each_member's_sign": {"agree": 16, "disagree": 0}, "on_each_pair's_order": {"agree": 113, "disagree": 0, "too_close_to_tell": 7}, "mean_difference": 0.0025, "mean_absolute_difference_as_percent_of_the_mean_size": 4.0, "mean_absolute_difference_in_changes_between_members_as_percent_of_their_mean_size": 3.9}, "HSE06 against r²SCAN": {"on_each_member's_sign": {"agree": 16, "disagree": 0}, "on_each_pair's_order": {"agree": 108, "disagree": 0, "too_close_to_tell": 12}, "mean_difference": 0.00194, "mean_absolute_difference_as_percent_of_the_mean_size": 3.1, "mean_absolute_difference_in_changes_between_members_as_percent_of_their_mean_size": 4.5}}}, {"quantity": "the size of ²H's C_Q at an H on metal at charge +2, in MHz", "methods_and_checks": ["Plane-wave PAW DFT in VASP 6.6.1, with the potentials In_d, Ga_d_GW, Zn, O and H, at 450 eV, in a periodic amorphous cell of about 72 metal atoms, made self-consistent at the one k-point (¼, ¼, ¼). Each run begins with a rough one in PBEsol, which in a charged cell gives a BRMIX warning, as it starts from neutral atoms. Every run is a single point at a structure that r²SCAN relaxed in our DFT code, in a cell that a learned potential had quenched. A defect's structure is a minimum from a search about one site. It needn't be the lowest there, nor its charge the stable one. The cell has one defect for about 100 O, and a uniform background cancels any charge. Its O are matched to the perfect film's by the least movement, which also names any vacant site, and a distance from the defect is from the nearest of that site and its H. r²SCAN and LAK are meta-GGAs, and HSE06 is a screened hybrid. A quadrupole coupling, as NMR sees it, is C_Q = eQV_zz/h, where V_zz is the largest principal value in size of the electric field gradient at the nucleus, with the atoms at rest and no spin. η is that tensor's asymmetry, from 0 to 1, and near 1 the sign of C_Q means little. Q is 2.85783 for ²H, −25.58 for ¹⁷O, 772 for ¹¹⁵In, 107 for ⁷¹Ga and 122 for ⁶⁷Zn, in mb (Pyykkö, Mol. Phys. 116, 1328, 2018), the last good to 8%. The cores are frozen, so their polarisation is left out. The atoms described are any H, any hydroxyl's O, the nearest metal to any H on metal and, where electrons are trapped, the nearby metal or pair of metals whose spheres gain most s electrons in r²SCAN. Beside an H, those must also match the metals that hold the electrons in our DFT code. If that leaves no O or no metal, the most changed one is added, which is that within 4 Å whose 1s level the defect moves most, up or down. In, Ga and Zn count as bonded to O within 2.65, 2.35 and 2.5 Å, and to H within 2.45, 2.2 and 2.25, and H to O within 1.3. Against PySCF's r²SCAN with all electrons in 11 small molecules, the gradients at In, Ga and Zn were on average 10 to 12% too small with the usual potentials, and 2 to 4% with semicore ones, which free the next s and p shells. With either they were about 4% too small at O, and 3% too large at H. In four cells of amorphous InGaZnO₄, semicore potentials raised In's by 10%, Ga's by 9% and Zn's by 4%. No value here is corrected for that. In five defects' cells with the usual potentials, a cutoff of 600 eV or four k-points moved an element's in r²SCAN by under 1% on average. No larger cell was tried, and no second code has repeated a film. Against seven measured couplings of Zn, Ga and O in crystalline oxides and hydroxides, r²SCAN's median miss was 20%, which misses our bar of 15%, LAK's 20% and HSE06's 18%. r²SCAN's were 20 to 26% too small at three Ga, 43% at the one Zn, and up to 17% too large at three O. With semicore potentials, which we tried afterwards, its median miss was 18%. We found none at In or H, or in a film."], "members": [{"member": "cell 1, site 140, H 179 (InGa)", "r²SCAN": 0.082, "LAK": 0.085, "HSE06": 0.083}, {"member": "cell 2, site 133, H 179 (InGa)", "note": "Its form relaxes to another structure in HSE06.", "r²SCAN": 0.075, "LAK": 0.078, "HSE06": 0.077}, {"member": "cell 3, site 111, H 179 (Ga2)", "r²SCAN": 0.082, "LAK": 0.086, "HSE06": 0.086}, {"member": "cell 4, site 131, H 179 (InGa)", "r²SCAN": 0.06, "LAK": 0.062, "HSE06": 0.062}, {"member": "cell 5, site 122, H 179 (InGa)", "r²SCAN": 0.061, "LAK": 0.064, "HSE06": 0.063}, {"member": "cell 6, site 79, H 179 (In2)", "r²SCAN": 0.067, "LAK": 0.07, "HSE06": 0.068}, {"member": "cell 7, site 116, H 179 (Ga2)", "r²SCAN": 0.075, "LAK": 0.078, "HSE06": 0.079}, {"member": "cell 8, site 73, H 179 (InGa)", "r²SCAN": 0.075, "LAK": 0.079, "HSE06": 0.077}], "agreement": {"margin": 0.002, "all methods": {"on_each_member's_sign": {"agree": 8, "disagree": 0}, "on_each_pair's_order": {"agree": 23, "disagree": 0, "too_close_to_tell": 5}}, "LAK against r²SCAN": {"on_each_member's_sign": {"agree": 8, "disagree": 0}, "on_each_pair's_order": {"agree": 23, "disagree": 0, "too_close_to_tell": 5}, "mean_difference": 0.00313, "mean_absolute_difference_as_percent_of_the_mean_size": 4.3, "mean_absolute_difference_in_changes_between_members_as_percent_of_their_mean_size": 6.7}, "HSE06 against r²SCAN": {"on_each_member's_sign": {"agree": 8, "disagree": 0}, "on_each_pair's_order": {"agree": 23, "disagree": 0, "too_close_to_tell": 5}, "mean_difference": 0.00225, "mean_absolute_difference_as_percent_of_the_mean_size": 3.1, "mean_absolute_difference_in_changes_between_members_as_percent_of_their_mean_size": 12.7}}}, {"quantity": "the size of ²H's C_Q at a hydroxyl's H at charge +2, in MHz", "methods_and_checks": ["Plane-wave PAW DFT in VASP 6.6.1, with the potentials In_d, Ga_d_GW, Zn, O and H, at 450 eV, in a periodic amorphous cell of about 72 metal atoms, made self-consistent at the one k-point (¼, ¼, ¼). Each run begins with a rough one in PBEsol, which in a charged cell gives a BRMIX warning, as it starts from neutral atoms. Every run is a single point at a structure that r²SCAN relaxed in our DFT code, in a cell that a learned potential had quenched. A defect's structure is a minimum from a search about one site. It needn't be the lowest there, nor its charge the stable one. The cell has one defect for about 100 O, and a uniform background cancels any charge. Its O are matched to the perfect film's by the least movement, which also names any vacant site, and a distance from the defect is from the nearest of that site and its H. r²SCAN and LAK are meta-GGAs, and HSE06 is a screened hybrid. A quadrupole coupling, as NMR sees it, is C_Q = eQV_zz/h, where V_zz is the largest principal value in size of the electric field gradient at the nucleus, with the atoms at rest and no spin. η is that tensor's asymmetry, from 0 to 1, and near 1 the sign of C_Q means little. Q is 2.85783 for ²H, −25.58 for ¹⁷O, 772 for ¹¹⁵In, 107 for ⁷¹Ga and 122 for ⁶⁷Zn, in mb (Pyykkö, Mol. Phys. 116, 1328, 2018), the last good to 8%. The cores are frozen, so their polarisation is left out. The atoms described are any H, any hydroxyl's O, the nearest metal to any H on metal and, where electrons are trapped, the nearby metal or pair of metals whose spheres gain most s electrons in r²SCAN. Beside an H, those must also match the metals that hold the electrons in our DFT code. If that leaves no O or no metal, the most changed one is added, which is that within 4 Å whose 1s level the defect moves most, up or down. In, Ga and Zn count as bonded to O within 2.65, 2.35 and 2.5 Å, and to H within 2.45, 2.2 and 2.25, and H to O within 1.3. Against PySCF's r²SCAN with all electrons in 11 small molecules, the gradients at In, Ga and Zn were on average 10 to 12% too small with the usual potentials, and 2 to 4% with semicore ones, which free the next s and p shells. With either they were about 4% too small at O, and 3% too large at H. In four cells of amorphous InGaZnO₄, semicore potentials raised In's by 10%, Ga's by 9% and Zn's by 4%. No value here is corrected for that. In five defects' cells with the usual potentials, a cutoff of 600 eV or four k-points moved an element's in r²SCAN by under 1% on average. No larger cell was tried, and no second code has repeated a film. Against seven measured couplings of Zn, Ga and O in crystalline oxides and hydroxides, r²SCAN's median miss was 20%, which misses our bar of 15%, LAK's 20% and HSE06's 18%. r²SCAN's were 20 to 26% too small at three Ga, 43% at the one Zn, and up to 17% too large at three O. With semicore potentials, which we tried afterwards, its median miss was 18%. We found none at In or H, or in a film."], "members": [{"member": "cell 1, site 140, H 180 (InGa)", "r²SCAN": 0.249, "LAK": 0.248, "HSE06": 0.25}, {"member": "cell 2, site 133, H 180 (Ga2)", "note": "Its form relaxes to another structure in HSE06.", "r²SCAN": 0.19, "LAK": 0.187, "HSE06": 0.191}, {"member": "cell 3, site 111, H 180 (InGa)", "r²SCAN": 0.283, "LAK": 0.284, "HSE06": 0.284}, {"member": "cell 4, site 131, H 180 (In3)", "r²SCAN": 0.25, "LAK": 0.25, "HSE06": 0.252}, {"member": "cell 5, site 122, H 180 (In2Ga)", "r²SCAN": 0.254, "LAK": 0.253, "HSE06": 0.255}, {"member": "cell 6, site 79, H 180 (InGa)", "r²SCAN": 0.222, "LAK": 0.221, "HSE06": 0.222}, {"member": "cell 7, site 116, H 180 (Ga2)", "r²SCAN": 0.199, "LAK": 0.197, "HSE06": 0.199}, {"member": "cell 8, site 73, H 180 (In3)", "r²SCAN": 0.277, "LAK": 0.277, "HSE06": 0.278}], "agreement": {"margin": 0.002, "all methods": {"on_each_member's_sign": {"agree": 8, "disagree": 0}, "on_each_pair's_order": {"agree": 27, "disagree": 0, "too_close_to_tell": 1}}, "LAK against r²SCAN": {"on_each_member's_sign": {"agree": 8, "disagree": 0}, "on_each_pair's_order": {"agree": 27, "disagree": 0, "too_close_to_tell": 1}, "mean_difference": -0.000875, "mean_absolute_difference_as_percent_of_the_mean_size": 0.5, "mean_absolute_difference_in_changes_between_members_as_percent_of_their_mean_size": 3.6}, "HSE06 against r²SCAN": {"on_each_member's_sign": {"agree": 8, "disagree": 0}, "on_each_pair's_order": {"agree": 27, "disagree": 0, "too_close_to_tell": 1}, "mean_difference": 0.000875, "mean_absolute_difference_as_percent_of_the_mean_size": 0.4, "mean_absolute_difference_in_changes_between_members_as_percent_of_their_mean_size": 1.7}}}, {"quantity": "the size of ¹⁷O's C_Q at the most changed O within 4 Å at charge 0, in MHz", "methods_and_checks": ["Plane-wave PAW DFT in VASP 6.6.1, with the potentials In_d, Ga_d_GW, Zn, O and H, at 450 eV, in a periodic amorphous cell of about 72 metal atoms, made self-consistent at the one k-point (¼, ¼, ¼). Each run begins with a rough one in PBEsol, which in a charged cell gives a BRMIX warning, as it starts from neutral atoms. Every run is a single point at a structure that r²SCAN relaxed in our DFT code, in a cell that a learned potential had quenched. A defect's structure is a minimum from a search about one site. It needn't be the lowest there, nor its charge the stable one. The cell has one defect for about 100 O, and a uniform background cancels any charge. Its O are matched to the perfect film's by the least movement, which also names any vacant site, and a distance from the defect is from the nearest of that site and its H. r²SCAN and LAK are meta-GGAs, and HSE06 is a screened hybrid. A quadrupole coupling, as NMR sees it, is C_Q = eQV_zz/h, where V_zz is the largest principal value in size of the electric field gradient at the nucleus, with the atoms at rest and no spin. η is that tensor's asymmetry, from 0 to 1, and near 1 the sign of C_Q means little. Q is 2.85783 for ²H, −25.58 for ¹⁷O, 772 for ¹¹⁵In, 107 for ⁷¹Ga and 122 for ⁶⁷Zn, in mb (Pyykkö, Mol. Phys. 116, 1328, 2018), the last good to 8%. The cores are frozen, so their polarisation is left out. The atoms described are any H, any hydroxyl's O, the nearest metal to any H on metal and, where electrons are trapped, the nearby metal or pair of metals whose spheres gain most s electrons in r²SCAN. Beside an H, those must also match the metals that hold the electrons in our DFT code. If that leaves no O or no metal, the most changed one is added, which is that within 4 Å whose 1s level the defect moves most, up or down. In, Ga and Zn count as bonded to O within 2.65, 2.35 and 2.5 Å, and to H within 2.45, 2.2 and 2.25, and H to O within 1.3. Against PySCF's r²SCAN with all electrons in 11 small molecules, the gradients at In, Ga and Zn were on average 10 to 12% too small with the usual potentials, and 2 to 4% with semicore ones, which free the next s and p shells. With either they were about 4% too small at O, and 3% too large at H. In four cells of amorphous InGaZnO₄, semicore potentials raised In's by 10%, Ga's by 9% and Zn's by 4%. No value here is corrected for that. In five defects' cells with the usual potentials, a cutoff of 600 eV or four k-points moved an element's in r²SCAN by under 1% on average. No larger cell was tried, and no second code has repeated a film. Against seven measured couplings of Zn, Ga and O in crystalline oxides and hydroxides, r²SCAN's median miss was 20%, which misses our bar of 15%, LAK's 20% and HSE06's 18%. r²SCAN's were 20 to 26% too small at three Ga, 43% at the one Zn, and up to 17% too large at three O. With semicore potentials, which we tried afterwards, its median miss was 18%. We found none at In or H, or in a film."], "members": [{"member": "cell 1, site 140, O 118 (In3Ga)", "note": "Its form leaves a lasting rearrangement of the film.", "r²SCAN": 2.98, "LAK": 2.81, "HSE06": 3.11}, {"member": "cell 2, site 133, O 136 (InGa3)", "r²SCAN": 2.95, "LAK": 2.87, "HSE06": 3.01}, {"member": "cell 3, site 111, O 165 (InGa3)", "r²SCAN": 3.99, "LAK": 3.76, "HSE06": 4.14}, {"member": "cell 4, site 131, O 140 (In2Ga)", "r²SCAN": 3.89, "LAK": 3.64, "HSE06": 4.09}, {"member": "cell 5, site 122, O 81 (In2Ga2)", "r²SCAN": 1.87, "LAK": 1.72, "HSE06": 1.98}, {"member": "cell 6, site 79, O 88 (In4)", "r²SCAN": 3.67, "LAK": 3.38, "HSE06": 3.87}, {"member": "cell 7, site 116, O 151 (Ga3)", "note": "Its form leaves a lasting rearrangement of the film.", "r²SCAN": 4.99, "LAK": 4.83, "HSE06": 5.09}, {"member": "cell 8, site 73, O 170 (InGa2)", "r²SCAN": 5.96, "LAK": 5.54, "HSE06": 6.16}], "agreement": {"margin": 0.02, "all methods": {"on_each_member's_sign": {"agree": 8, "disagree": 0}, "on_each_pair's_order": {"agree": 27, "disagree": 1}}, "LAK against r²SCAN": {"on_each_member's_sign": {"agree": 8, "disagree": 0}, "on_each_pair's_order": {"agree": 27, "disagree": 1}, "mean_difference": -0.219, "mean_absolute_difference_as_percent_of_the_mean_size": 5.8, "mean_absolute_difference_in_changes_between_members_as_percent_of_their_mean_size": 8.1}, "HSE06 against r²SCAN": {"on_each_member's_sign": {"agree": 8, "disagree": 0}, "on_each_pair's_order": {"agree": 28, "disagree": 0}, "mean_difference": 0.144, "mean_absolute_difference_as_percent_of_the_mean_size": 3.8, "mean_absolute_difference_in_changes_between_members_as_percent_of_their_mean_size": 4.2}}}, {"quantity": "the size of ¹⁷O's C_Q at a hydroxyl's O at charge +2, in MHz", "methods_and_checks": ["Plane-wave PAW DFT in VASP 6.6.1, with the potentials In_d, Ga_d_GW, Zn, O and H, at 450 eV, in a periodic amorphous cell of about 72 metal atoms, made self-consistent at the one k-point (¼, ¼, ¼). Each run begins with a rough one in PBEsol, which in a charged cell gives a BRMIX warning, as it starts from neutral atoms. Every run is a single point at a structure that r²SCAN relaxed in our DFT code, in a cell that a learned potential had quenched. A defect's structure is a minimum from a search about one site. It needn't be the lowest there, nor its charge the stable one. The cell has one defect for about 100 O, and a uniform background cancels any charge. Its O are matched to the perfect film's by the least movement, which also names any vacant site, and a distance from the defect is from the nearest of that site and its H. r²SCAN and LAK are meta-GGAs, and HSE06 is a screened hybrid. A quadrupole coupling, as NMR sees it, is C_Q = eQV_zz/h, where V_zz is the largest principal value in size of the electric field gradient at the nucleus, with the atoms at rest and no spin. η is that tensor's asymmetry, from 0 to 1, and near 1 the sign of C_Q means little. Q is 2.85783 for ²H, −25.58 for ¹⁷O, 772 for ¹¹⁵In, 107 for ⁷¹Ga and 122 for ⁶⁷Zn, in mb (Pyykkö, Mol. Phys. 116, 1328, 2018), the last good to 8%. The cores are frozen, so their polarisation is left out. The atoms described are any H, any hydroxyl's O, the nearest metal to any H on metal and, where electrons are trapped, the nearby metal or pair of metals whose spheres gain most s electrons in r²SCAN. Beside an H, those must also match the metals that hold the electrons in our DFT code. If that leaves no O or no metal, the most changed one is added, which is that within 4 Å whose 1s level the defect moves most, up or down. In, Ga and Zn count as bonded to O within 2.65, 2.35 and 2.5 Å, and to H within 2.45, 2.2 and 2.25, and H to O within 1.3. Against PySCF's r²SCAN with all electrons in 11 small molecules, the gradients at In, Ga and Zn were on average 10 to 12% too small with the usual potentials, and 2 to 4% with semicore ones, which free the next s and p shells. With either they were about 4% too small at O, and 3% too large at H. In four cells of amorphous InGaZnO₄, semicore potentials raised In's by 10%, Ga's by 9% and Zn's by 4%. No value here is corrected for that. In five defects' cells with the usual potentials, a cutoff of 600 eV or four k-points moved an element's in r²SCAN by under 1% on average. No larger cell was tried, and no second code has repeated a film. Against seven measured couplings of Zn, Ga and O in crystalline oxides and hydroxides, r²SCAN's median miss was 20%, which misses our bar of 15%, LAK's 20% and HSE06's 18%. r²SCAN's were 20 to 26% too small at three Ga, 43% at the one Zn, and up to 17% too large at three O. With semicore potentials, which we tried afterwards, its median miss was 18%. We found none at In or H, or in a film."], "members": [{"member": "cell 1, site 140, O 150 (InGa)", "r²SCAN": 5.45, "LAK": 5.52, "HSE06": 5.5}, {"member": "cell 2, site 133, O 164 (Ga2)", "note": "Its form relaxes to another structure in HSE06.", "r²SCAN": 5.99, "LAK": 5.75, "HSE06": 6.18}, {"member": "cell 3, site 111, O 164 (InGa)", "r²SCAN": 7.35, "LAK": 7.56, "HSE06": 7.36}, {"member": "cell 4, site 131, O 150 (In3)", "r²SCAN": 5.15, "LAK": 5.42, "HSE06": 5.17}, {"member": "cell 5, site 122, O 86 (In2Ga)", "r²SCAN": 5.29, "LAK": 5.65, "HSE06": 5.26}, {"member": "cell 6, site 79, O 168 (InGa)", "r²SCAN": 7.36, "LAK": 7.2, "HSE06": 7.53}, {"member": "cell 7, site 116, O 124 (Ga2)", "r²SCAN": 6.38, "LAK": 6.22, "HSE06": 6.53}, {"member": "cell 8, site 73, O 106 (In3)", "r²SCAN": 5.9, "LAK": 6.2, "HSE06": 5.89}], "agreement": {"margin": 0.02, "all methods": {"on_each_member's_sign": {"agree": 8, "disagree": 0}, "on_each_pair's_order": {"agree": 24, "disagree": 3, "too_close_to_tell": 1}}, "LAK against r²SCAN": {"on_each_member's_sign": {"agree": 8, "disagree": 0}, "on_each_pair's_order": {"agree": 24, "disagree": 2, "too_close_to_tell": 2}, "mean_difference": 0.0812, "mean_absolute_difference_as_percent_of_the_mean_size": 3.6, "mean_absolute_difference_in_changes_between_members_as_percent_of_their_mean_size": 27.7}, "HSE06 against r²SCAN": {"on_each_member's_sign": {"agree": 8, "disagree": 0}, "on_each_pair's_order": {"agree": 27, "disagree": 0, "too_close_to_tell": 1}, "mean_difference": 0.0687, "mean_absolute_difference_as_percent_of_the_mean_size": 1.3, "mean_absolute_difference_in_changes_between_members_as_percent_of_their_mean_size": 10.1}}}, {"quantity": "the size of ¹¹⁵In's C_Q at the nearest metal to an H on metal at charge 0, in MHz", "methods_and_checks": ["Plane-wave PAW DFT in VASP 6.6.1, with the potentials In_d, Ga_d_GW, Zn, O and H, at 450 eV, in a periodic amorphous cell of about 72 metal atoms, made self-consistent at the one k-point (¼, ¼, ¼). Each run begins with a rough one in PBEsol, which in a charged cell gives a BRMIX warning, as it starts from neutral atoms. Every run is a single point at a structure that r²SCAN relaxed in our DFT code, in a cell that a learned potential had quenched. A defect's structure is a minimum from a search about one site. It needn't be the lowest there, nor its charge the stable one. The cell has one defect for about 100 O, and a uniform background cancels any charge. Its O are matched to the perfect film's by the least movement, which also names any vacant site, and a distance from the defect is from the nearest of that site and its H. r²SCAN and LAK are meta-GGAs, and HSE06 is a screened hybrid. A quadrupole coupling, as NMR sees it, is C_Q = eQV_zz/h, where V_zz is the largest principal value in size of the electric field gradient at the nucleus, with the atoms at rest and no spin. η is that tensor's asymmetry, from 0 to 1, and near 1 the sign of C_Q means little. Q is 2.85783 for ²H, −25.58 for ¹⁷O, 772 for ¹¹⁵In, 107 for ⁷¹Ga and 122 for ⁶⁷Zn, in mb (Pyykkö, Mol. Phys. 116, 1328, 2018), the last good to 8%. The cores are frozen, so their polarisation is left out. The atoms described are any H, any hydroxyl's O, the nearest metal to any H on metal and, where electrons are trapped, the nearby metal or pair of metals whose spheres gain most s electrons in r²SCAN. Beside an H, those must also match the metals that hold the electrons in our DFT code. If that leaves no O or no metal, the most changed one is added, which is that within 4 Å whose 1s level the defect moves most, up or down. In, Ga and Zn count as bonded to O within 2.65, 2.35 and 2.5 Å, and to H within 2.45, 2.2 and 2.25, and H to O within 1.3. Against PySCF's r²SCAN with all electrons in 11 small molecules, the gradients at In, Ga and Zn were on average 10 to 12% too small with the usual potentials, and 2 to 4% with semicore ones, which free the next s and p shells. With either they were about 4% too small at O, and 3% too large at H. In four cells of amorphous InGaZnO₄, semicore potentials raised In's by 10%, Ga's by 9% and Zn's by 4%. No value here is corrected for that. In five defects' cells with the usual potentials, a cutoff of 600 eV or four k-points moved an element's in r²SCAN by under 1% on average. No larger cell was tried, and no second code has repeated a film. Against seven measured couplings of Zn, Ga and O in crystalline oxides and hydroxides, r²SCAN's median miss was 20%, which misses our bar of 15%, LAK's 20% and HSE06's 18%. r²SCAN's were 20 to 26% too small at three Ga, 43% at the one Zn, and up to 17% too large at three O. With semicore potentials, which we tried afterwards, its median miss was 18%. We found none at In or H, or in a film."], "members": [{"member": "cell 2, site 133, In 10 (6 O and 1 H)", "r²SCAN": 193.0, "LAK": 194.0, "HSE06": 202.0}, {"member": "cell 4, site 131, In 29 (4 O and 2 H)", "r²SCAN": 337.0, "LAK": 336.0, "HSE06": 354.0}, {"member": "cell 5, site 122, In 32 (4 O and 1 H)", "r²SCAN": 267.0, "LAK": 263.0, "HSE06": 280.0}, {"member": "cell 6, site 79, In 29 (4 O and 1 H)", "r²SCAN": 183.0, "LAK": 178.0, "HSE06": 187.0}, {"member": "cell 6, site 79, In 8 (4 O and 1 H)", "r²SCAN": 173.0, "LAK": 170.0, "HSE06": 181.0}, {"member": "cell 7, site 116, In 15 (5 O and 1 H)", "note": "Its form leaves a lasting rearrangement of the film.", "r²SCAN": 267.0, "LAK": 267.0, "HSE06": 278.0}, {"member": "cell 8, site 73, In 16 (4 O and 1 H)", "r²SCAN": 442.0, "LAK": 436.0, "HSE06": 461.0}], "agreement": {"margin": 2.0, "all methods": {"on_each_member's_sign": {"agree": 7, "disagree": 0}, "on_each_pair's_order": {"agree": 20, "disagree": 0, "too_close_to_tell": 1}}, "LAK against r²SCAN": {"on_each_member's_sign": {"agree": 7, "disagree": 0}, "on_each_pair's_order": {"agree": 20, "disagree": 0, "too_close_to_tell": 1}, "mean_difference": -2.57, "mean_absolute_difference_as_percent_of_the_mean_size": 1.1, "mean_absolute_difference_in_changes_between_members_as_percent_of_their_mean_size": 2.9}, "HSE06 against r²SCAN": {"on_each_member's_sign": {"agree": 7, "disagree": 0}, "on_each_pair's_order": {"agree": 20, "disagree": 0, "too_close_to_tell": 1}, "mean_difference": 11.6, "mean_absolute_difference_as_percent_of_the_mean_size": 4.4, "mean_absolute_difference_in_changes_between_members_as_percent_of_their_mean_size": 5.6}}}]}